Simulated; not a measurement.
{"formula": "ScAl3", "space_group": "Pm-3m", "property": "core-level shift in X-ray photoemission", "of": {"line": "Sc 2p", "reference": "scandium, in space group 194"}, "method": {"name": "r²SCAN without spin–orbit coupling, with a core electron lifted to the Fermi level on one atom in a supercell of 32 atoms, and the valence electrons relaxed (ΔSCF). Our own script subtracts the reference crystal's result", "program": "VASP 6.6.1", "known_error": "In our tests on 43 lines of metals it missed the measured shifts by 0.3 eV on average, and Pd's and Pt's in intermetallics were about 0.6 too high."}, "notes": ["A positive shift is a higher binding energy than the reference's. The initial-state part is from the level's depth in the ground state, and the screening part is positive where the hole is screened less well than in the reference. Satellites, vibrations and surfaces are left out.", "The level's depth is from the crystal's own cell, and the screening part from two runs of the supercell with the same settings, with the hole and without. There the hole's atom is a species of its own, and the others may have softer PAW files.", "The reference was calculated at its measured structure."], "caution": "The crystal's structure or ground state is in some doubt; see the notes after the results.", "structure": {"cell": {"a": 4.086}, "sites": [["Sc", "1a", 0, 0, 0], ["Al", "3c", 0, 0.5, 0.5]], "relaxed_in": "r²SCAN", "starting_structure": "a calculated one from the Materials Project"}, "values": {"binding_energy_from_the_fermi_level_eV": 398.05, "binding_energy_shift_eV": -0.25, "initial_state_part_eV": -0.5, "screening_part_eV": 0.25, "counted_from": "the Fermi level", "reference_counted_from": "the Fermi level"}, "ground_state": {"method": "r²SCAN", "program": "our DFT code", "energy_above_hull_meV_per_atom": 0, "magnetic_order": "none"}, "notes_on_the_results": {"notes": ["The remaining notes are on the crystal's structure and ground state.", "Learned potentials relaxed some other structures of this formula and put them higher, and DFT didn't calculate them, so one may still be lower."]}, "run_times": {"this_property": ["VASP, r²SCAN ground state with its core levels, 2 runs: 24 s (4 atoms, 3,456 k-points) and 26 s (2 atoms, 5,200 k-points) on 16 vCPUs (AMD EPYC).", "VASP, r²SCAN ΔSCF core-level binding energy from a ground state and a core-hole run, 2 runs: 3.3 min (32 atoms, 54 k-points) and 11 min (36 atoms, 48 k-points) on 16 vCPUs.", "Together these used 4.0 vCPU-hours.", "Its runs, timed or not, include those on its reference."]}}